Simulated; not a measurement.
{"formula": "Pb3ZrTi2O9", "space_group": "Cm", "property": "Bader charges", "method": {"name": "r²SCAN, with Bader's analysis of the density", "program": "our DFT code", "known_error": "In our tests on over 100 crystals, our DFT code's and VASP's mean charges of an element differed by 0.01 e in the median, and by about 0.3 e at most, in perchlorates, where our DFT code's match a calculation with all the electrons."}, "notes": ["Sites are numbered by element in the order of the structure's list, and are given only where an element's atoms differ by 0.05 e or more.", "A Bader charge is not an oxidation state: in a salt it's usually smaller, and in an alloy it also counts how the atoms share the space.", "Our own script averages the atoms' charges, and gives any maximum of the density on a bond between two like atoms of a non-metal or metalloid to those atoms.", "The values leave out spin–orbit coupling.", "The remaining notes are on the crystal's structure and ground state.", "The gap in r²SCAN is typically 20 to 30% too narrow, by our tests."], "structure": {"cell": {"a": 10.276, "b": 5.604, "c": 7.035, "beta": 94.12}, "sites": [["Pb", "2a", 0, 0, 0], ["Pb", "2a", 0.3231, 0, 0.6337], ["Pb", "2a", 0.6577, 0, 0.3081], ["Zr", "2a", 0.6818, 0, 0.8039], ["Ti", "2a", 0.0066, 0, 0.4733], ["Ti", "2a", 0.3522, 0, 0.1323], ["O", "2a", 0.2168, 0, 0.275], ["O", "2a", 0.5385, 0, 0.9697], ["O", "2a", 0.8699, 0, 0.6121], ["O", "4b", 0.1232, 0.2377, 0.6052], ["O", "4b", 0.2997, 0.2449, 0.9496], ["O", "4b", 0.4615, 0.2527, 0.2828]], "relaxed_in": "r²SCAN", "starting_structure": "a calculated one from the Alexandria database"}, "values": {"mean_charges_e": {"Pb": 1.41, "Zr": 2.62, "Ti": 2.31, "O": -1.28}, "charges_of_unlike_sites_e": {"O1": -1.19, "O2": -1.31, "O3": -1.21, "O4": -1.31, "O5": -1.3, "O6": -1.28}, "mean_basin_volumes_Å3": {"Pb": 20.2, "Zr": 10.2, "Ti": 7.2, "O": 13.0}}, "ground_state": {"method": "r²SCAN", "program": "our DFT code", "energy_above_hull_meV_per_atom": 20, "magnetic_order": "none"}, "run_times": {"this_property": ["Our DFT code, r²SCAN single point with Bader charges (15 atoms, 240 k-points): 15 s on 16 vCPUs (AMD EPYC)."]}}